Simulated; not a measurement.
{"material": "amorphous SiO₂/largely crystalline HfO₂ with an oxide layer of 75% Ga and 25% Sm", "family": "dipole layers between amorphous silica and largely crystalline hafnia", "design": {"dopant": "Ga", "codopant": "Sm", "share": 25}, "added_cations_1e14_per_cm2": {"Ga": 5.44, "Sm": 1.81}, "method": "Learned potentials made this structure. NEP89 quenched the two films, and PET-MAD relaxed them, and then, with every mass set to 25 u, melted the middle of the stack at 5000 K, held it at 3200 K for 4.5 ps, cooled it to 1400 K in 9 ps and then to 100 K, and relaxed it. r²SCAN in our DFT code at 500 eV (PAW, Γ point, dipole correction) then relaxed it for up to 12 steps, towards 0.12 eV/Å. Atoms tagged 0 stayed where the potentials put them, and those tagged 2 moved as one body. The undoped stacks' and crystalline oxides' values were calculated beforehand in our DFT code, with the same PAW files. A threshold shift is the vacuum step of a blank, which is the same stack with a layer of HfO₂, less this stack's. The learned potential is poor for open 4f shells, so it melted Y in place of Sm, and only the DFT relaxation tells the two apart. There Sm is trivalent, with its 4f electrons held in the core, so their levels are left out of the gap.", "check_against_measurements": "This method missed its check: for six elements, differences between mean shifts were 0.32 V off, where 0.25 was allowed and predicting no change gives 0.44. That supports a large change's direction, and not its size. The other quantities are unchecked. No measured shift was compared for Ga. No measured shift was compared for Sm.", "limits": "There is no silicon channel, gate metal or fixed charge, and the layer was put at the interface by hand. The potentials have no explicit long-range electrostatics. PET-MAD's energies favour large dipoles more than r²SCAN's do, so it probably exaggerates differences between layers. The slab's free faces can set its gap. The melt's height is fixed by an assumed volume for each oxide, which the added thickness mostly repeats.", "note": "This is one small glass. Its step scatters from glass to glass by 0.6 to 1.2 V, depending on the layer, so only the mean of many is a prediction. A state's shares are as our DFT code divides it among the atoms, and another division would give other shares.", "caution": "Some of these results are doubtful; see the notes after them.", "zero_of_the_shifts": "The blank only adds HfO₂ to HfO₂, which should shift nothing, yet its vacuum step lies 0.26 ± 0.05 V from that of the stack with no layer, for an unknown cause. So the zero of these shifts is unsure by about that much, and those from the blank were mostly more negative than the measured ones. This layer's mean shift is negative from the blank and positive from the stack with no layer, so the calculation doesn't show which way it moves a threshold.", "threshold_shift_of_all_cells_V": {"mean": -0.118, "standard_error": 0.086, "cells": 127, "mean_from_the_stack_with_no_layer": 0.145}, "r2SCAN": {"vacuum_step_hafnia_less_silica_eV": -1.107, "slab_gap_eV": 3.911, "highest_filled_state_shares": {"Si": 0.0, "O": 0.95, "Hf": 0.04, "Ga": 0.01, "Sm": 0.0}, "lowest_empty_state_shares": {"Si": 0.01, "O": 0.51, "Hf": 0.37, "Ga": 0.09, "Sm": 0.03}, "threshold_shift_V": -0.401, "largest_force_left_eV_per_angstrom": 0.088, "dopants": {"Ga": {"effective_coordination_number": 3.99, "oxygen_bond_angstrom": 1.858, "share_of_its_oxygens_on_Si": 0.22, "share_of_its_oxygens_on_Hf": 0.83}, "Sm": {"effective_coordination_number": 4.74, "oxygen_bond_angstrom": 2.342, "share_of_its_oxygens_on_Si": 0.33, "share_of_its_oxygens_on_Hf": 0.75}}, "Si_O_Si_bridges": 44, "oxygens_on_one_Si": 8, "O_O_bonds": 0}, "structure_from_the_learned_potentials": {"cell_angstrom": [10.5, 10.5, 29.0], "elements": "Si O O O O O O Si O Si O O Si O Si Si O O O O O O O Si O Si Si Si O Si O O Si O Si O O O Si Si O O O O O O Si Si O O O O O O Si Si O O O O O Si Si O O O O Si O Si O Si O Hf Hf O Hf Hf Hf O O Hf Hf O O Hf Hf O Hf O O O O O O O Hf O Hf Hf O O O Hf O O O O O O Hf O O Hf O O O Hf O O O Hf O O O Hf O Hf O O O O O O O Hf Hf O Hf Hf O O O O O Ga O O O O O Ga Sm O O Ga Ga Ga O O Sm Ga O O", "tags": "00010101010100010110011010101001110000010110100111100011001011001011111012222121222122121121212221111221221122111111122222211221112121211221211111111111111111111111", "positions_angstrom": [[4.192, 7.309, 6.345], [10.113, 2.678, 7.021], [5.676, 0.878, 5.223], [3.936, 3.25, 9.977], [7.445, 2.252, 6.729], [4.258, 8.2, 13.228], [2.158, 2.069, 6.5], [4.46, 9.04, 11.845], [2.629, 6.923, 6.118], [1.848, 0.367, 11.664], [1.363, 6.406, 8.446], [2.63, 5.326, 10.694], [7.486, 5.762, 8.68], [6.693, 7.176, 8.567], [5.198, 10.013, 6.042], [7.907, 0.396, 9.706], [8.448, 8.192, 6.479], [7.884, 5.521, 10.245], [10.071, 7.138, 14.764], [10.499, 6.681, 6.078], [5.989, 3.708, 5.356], [5.916, 3.224, 14.359], [1.506, 7.615, 10.734], [3.377, 1.341, 7.296], [8.269, 5.482, 15.032], [1.363, 6.176, 6.818], [0.268, 8.697, 14.527], [5.959, 2.256, 6.106], [5.762, 9.959, 12.324], [1.162, 3.162, 7.182], [6.44, 9.789, 7.064], [7.737, 7.791, 13.56], [1.412, 6.15, 10.04], [8.061, 0.51, 11.36], [8.837, 1.728, 7.326], [5.156, 6.067, 5.986], [8.263, 9.516, 8.882], [6.666, 4.734, 7.726], [5.213, 7.354, 9.183], [9.192, 6.119, 11.028], [4.788, 8.552, 5.439], [5.785, 2.049, 12.12], [4.95, 5.804, 9.707], [4.737, 2.256, 7.206], [6.254, 0.597, 9.861], [1.644, 3.34, 8.737], [6.424, 5.077, 6.132], [6.406, 0.719, 11.501], [1.779, 8.664, 15.189], [4.941, 4.526, 12.017], [9.095, 5.753, 12.605], [8.926, 6.031, 7.996], [8.643, 1.626, 8.934], [3.774, 10.405, 6.712], [5.004, 3.204, 12.977], [8.686, 6.595, 13.935], [4.245, 7.67, 7.943], [7.83, 5.786, 5.631], [3.239, 10.017, 11.451], [1.404, 4.589, 6.495], [1.447, 1.272, 15.743], [0.304, 8.517, 11.34], [8.938, 6.659, 6.486], [8.978, 0.225, 6.714], [1.657, 0.59, 13.236], [2.813, 1.052, 8.793], [0.033, 5.415, 10.467], [2.579, 2.404, 9.68], [1.902, 1.857, 11.019], [4.137, 4.744, 10.61], [4.95, 8.277, 10.487], [8.029, 9.513, 7.272], [9.207, 0.22, 17.881], [9.525, 1.451, 23.35], [4.277, 9.284, 22.249], [0.778, 7.845, 23.773], [6.026, 1.449, 23.35], [7.625, 3.374, 18.266], [9.525, 6.7, 23.349], [0.719, 6.402, 17.209], [2.527, 8.168, 21.956], [7.775, 9.287, 22.252], [2.526, 6.697, 23.346], [3.482, 2.933, 13.395], [0.773, 5.404, 23.716], [0.776, 4.034, 22.247], [0.129, 4.591, 18.087], [7.771, 5.407, 23.722], [2.455, 0.12, 19.648], [0.865, 9.282, 20.153], [7.777, 2.599, 23.776], [3.73, 6.463, 16.986], [6.026, 2.92, 21.961], [9.359, 7.954, 18.565], [7.777, 7.848, 23.777], [4.275, 7.845, 23.775], [7.775, 4.037, 22.25], [4.143, 4.289, 20.02], [5.76, 1.443, 16.255], [0.813, 7.662, 18.861], [7.712, 9.921, 19.999], [2.526, 2.917, 21.955], [4.274, 2.596, 23.775], [3.523, 7.204, 14.903], [7.771, 0.158, 23.725], [9.514, 0.198, 21.765], [3.115, 1.005, 17.869], [0.71, 5.826, 19.734], [0.778, 2.596, 23.774], [2.522, 0.193, 21.764], [3.71, 2.888, 18.578], [1.996, 3.971, 18.577], [5.117, 5.987, 14.826], [2.686, 10.214, 16.332], [7.687, 2.113, 19.92], [6.259, 7.536, 18.575], [7.507, 7.976, 16.411], [0.777, 9.284, 22.248], [9.525, 8.172, 21.961], [6.021, 0.196, 21.765], [0.773, 0.154, 23.718], [4.276, 4.035, 22.248], [2.523, 5.443, 21.763], [4.382, 9.499, 19.875], [5.788, 2.394, 18.29], [6.026, 6.697, 23.349], [6.02, 5.446, 21.763], [5.918, 0.728, 19.714], [2.247, 9.126, 18.007], [6.394, 4.902, 17.017], [4.276, 0.154, 23.72], [7.663, 2.7, 16.329], [6.027, 8.17, 21.961], [2.959, 7.118, 19.382], [9.514, 5.447, 21.764], [4.328, 8.028, 18.261], [9.481, 1.022, 19.738], [9.526, 2.921, 21.961], [2.526, 1.448, 23.348], [7.888, 9.146, 18.085], [4.276, 5.403, 23.719], [0.909, 1.406, 19.767], [9.581, 2.772, 18.338], [4.089, 1.543, 20.088], [4.316, 8.805, 16.211], [2.612, 1.702, 14.327], [8.528, 5.197, 18.327], [4.091, 0.789, 15.242], [2.166, 5.881, 14.526], [4.159, 3.291, 16.593], [0.618, 10.058, 10.926], [7.049, 4.254, 15.287], [9.744, 1.335, 16.06], [9.423, 7.753, 10.899], [0.089, 4.079, 16.112], [2.635, 5.4, 19.847], [0.686, 5.692, 15.488], [7.388, 6.456, 17.495], [0.406, 8.558, 12.939], [6.137, 10.472, 17.79], [6.353, 8.895, 14.672], [4.593, 5.011, 16.314], [6.976, 0.358, 15.23], [9.903, 9.867, 15.16]]}, "structure_after_r2SCAN": {"cell_angstrom": [10.5, 10.5, 29.0], "elements": "Si O O O O O O Si O Si O O Si O Si Si O O O O O O O Si O Si Si Si O Si O O Si O Si O O O Si Si O O O O O O Si Si O O O O O O Si Si O O O O O Si Si O O O O Si O Si O Si O Hf Hf O Hf Hf Hf O O Hf Hf O O Hf Hf O Hf O O O O O O O Hf O Hf Hf O O O Hf O O O O O O Hf O O Hf O O O Hf O O O Hf O O O Hf O Hf O O O O O O O Hf Hf O Hf Hf O O O O O Ga O O O O O Ga Sm O O Ga Ga Ga O O Sm Ga O O", "tags": "00010101010100010110011010101001110000010110100111100011001011001011111012222121222122121121212221111221221122111111122222211221112121211221211111111111111111111111", "positions_angstrom": [[4.192, 7.309, 6.345], [10.113, 2.678, 7.021], [5.676, 0.878, 5.223], [3.889, 3.232, 10.013], [7.445, 2.252, 6.729], [4.029, 8.232, 13.15], [2.158, 2.069, 6.5], [4.317, 9.047, 11.769], [2.629, 6.923, 6.118], [1.716, 0.295, 11.533], [1.363, 6.406, 8.446], [2.594, 5.334, 10.691], [7.486, 5.762, 8.68], [6.693, 7.176, 8.567], [5.198, 10.013, 6.042], [7.878, 0.4, 9.692], [8.448, 8.192, 6.479], [7.837, 5.421, 10.218], [9.749, 7.106, 14.689], [10.499, 6.681, 6.078], [5.989, 3.708, 5.356], [5.606, 3.168, 14.364], [1.389, 7.566, 10.787], [3.377, 1.341, 7.296], [7.952, 5.407, 14.88], [1.363, 6.176, 6.818], [-0.067, 8.652, 14.448], [5.959, 2.256, 6.106], [5.591, 10.003, 12.258], [1.162, 3.162, 7.182], [6.44, 9.789, 7.064], [7.439, 7.697, 13.411], [1.357, 6.123, 10.04], [7.97, 0.495, 11.352], [8.837, 1.728, 7.326], [5.156, 6.067, 5.986], [8.263, 9.516, 8.882], [6.666, 4.734, 7.726], [5.213, 7.354, 9.183], [9.137, 6.044, 10.982], [4.788, 8.552, 5.439], [5.74, 2.071, 12.071], [4.923, 5.798, 9.697], [4.737, 2.256, 7.206], [6.219, 0.613, 9.796], [1.644, 3.34, 8.737], [6.424, 5.077, 6.132], [6.314, 0.725, 11.441], [1.444, 8.623, 15.098], [4.849, 4.526, 12.028], [8.998, 5.716, 12.553], [8.926, 6.031, 7.996], [8.643, 1.626, 8.934], [3.774, 10.405, 6.712], [4.835, 3.152, 12.91], [8.409, 6.534, 13.828], [4.245, 7.67, 7.943], [7.83, 5.786, 5.631], [3.118, 9.988, 11.256], [1.404, 4.589, 6.495], [1.138, 1.242, 15.534], [0.135, 8.475, 11.265], [8.938, 6.659, 6.486], [8.978, 0.225, 6.714], [1.551, 0.43, 13.11], [2.813, 1.052, 8.793], [-0.01, 5.347, 10.44], [2.541, 2.387, 9.686], [1.756, 1.81, 10.95], [4.094, 4.747, 10.6], [4.92, 8.267, 10.474], [8.029, 9.513, 7.272], [8.803, 0.224, 17.822], [9.059, 1.352, 23.258], [3.811, 9.185, 22.157], [0.313, 7.746, 23.681], [5.56, 1.35, 23.258], [7.196, 3.387, 18.254], [9.059, 6.601, 23.257], [0.289, 6.365, 17.112], [2.061, 8.068, 21.864], [7.309, 9.188, 22.16], [2.061, 6.598, 23.254], [3.301, 2.796, 13.185], [0.307, 5.305, 23.623], [0.31, 3.934, 22.155], [-0.295, 4.553, 18.009], [7.305, 5.308, 23.63], [1.994, 0.068, 19.561], [0.417, 9.22, 20.058], [7.311, 2.5, 23.684], [3.292, 6.456, 16.875], [5.561, 2.82, 21.869], [8.906, 7.918, 18.483], [7.312, 7.749, 23.684], [3.81, 7.746, 23.683], [7.309, 3.938, 22.158], [3.689, 4.227, 19.939], [5.454, 1.46, 16.201], [0.373, 7.624, 18.747], [7.27, 9.882, 19.904], [2.06, 2.818, 21.863], [3.808, 2.497, 23.682], [3.179, 7.196, 14.814], [7.305, 0.058, 23.633], [9.048, 0.099, 21.673], [2.609, 0.994, 17.788], [0.263, 5.802, 19.639], [0.313, 2.496, 23.682], [2.056, 0.094, 21.672], [3.271, 2.844, 18.476], [1.563, 3.936, 18.484], [4.775, 5.954, 14.767], [2.32, 10.202, 16.237], [7.235, 2.088, 19.886], [5.817, 7.547, 18.51], [7.136, 7.923, 16.358], [0.311, 9.184, 22.156], [9.059, 8.072, 21.869], [5.556, 0.097, 21.672], [0.307, 0.055, 23.625], [3.81, 3.935, 22.156], [2.057, 5.344, 21.671], [3.911, 9.445, 19.793], [5.364, 2.38, 18.224], [5.56, 6.598, 23.257], [5.554, 5.347, 21.671], [5.482, 0.708, 19.653], [1.81, 9.096, 17.901], [5.993, 4.937, 16.983], [3.811, 0.055, 23.628], [7.266, 2.761, 16.327], [5.561, 8.071, 21.869], [2.528, 7.06, 19.283], [9.048, 5.348, 21.672], [3.887, 8.011, 18.186], [9.039, 1.003, 19.693], [9.06, 2.822, 21.869], [2.06, 1.349, 23.255], [7.485, 9.175, 17.988], [3.81, 5.304, 23.627], [0.462, 1.371, 19.74], [9.142, 2.779, 18.335], [3.64, 1.487, 19.988], [3.928, 8.787, 16.142], [2.39, 1.638, 14.188], [8.125, 5.191, 18.297], [3.818, 0.765, 15.193], [1.828, 5.857, 14.453], [3.76, 3.288, 16.515], [0.48, 9.993, 10.796], [6.651, 4.318, 15.276], [9.319, 1.366, 15.92], [9.305, 7.669, 10.759], [-0.288, 4.021, 16.037], [2.189, 5.351, 19.761], [0.342, 5.633, 15.411], [7.004, 6.478, 17.53], [0.062, 8.57, 12.856], [5.707, 10.462, 17.722], [6.067, 8.888, 14.588], [4.195, 5.011, 16.265], [6.788, 0.395, 15.27], [9.549, 9.801, 15.083]]}, "notes_on_the_results": {"known_limit": "Where our DFT code holds a lanthanide's 4f shell in the core, it uses pslibrary's PAW files with an added f projector. That projector was set by agreement with VASP, so a repeat in VASP isn't wholly independent. "}, "run_times": ["melt and quench of 2 cells with the learned potential PET-MAD, 64 runs (164 atoms): 2,119 to 5,181 s each on 4 vCPUs (AMD EPYC, Intel Xeon).", "r²SCAN relaxation in our DFT code, 128 runs (164 atoms): 123 to 855 s each on 16 vCPUs (AMD EPYC, Intel Xeon).", "HSE06 single point in our DFT code, 4 runs (164 atoms): 440 to 937 s each on 16 vCPUs (AMD EPYC, Intel Xeon)."]}